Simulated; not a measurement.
{"formula": "PbMg3(CO3)4", "space_group": "R32", "property": "relaxed structure and formation energy", "method": {"name": "r²SCAN", "program": "our DFT code", "known_error": "On oxides and halides in our tests, it missed measured formation enthalpies by 0.07 eV per atom and volumes by 1% on average. Its competing phases and elements may have used any of our builds. Put on one zero, their energies agreed within 0.13 meV per atom in nine of ten, but about one magnetic run in fifty ended in another state."}, "notes": ["A learned potential took the relaxation's first steps, and DFT finished it. No distortion of lower symmetry was looked for, except any that an order of spins or orbitals brings, so the crystal may be unstable against one.", "The values with spin–orbit coupling rest on a further run, with no atom moved. All the others leave it out. In our tests on six compounds, our DFT code and VASP differed by 0.01 eV per atom on average in the coupling's effect on the formation energy.", "The hull is built from a list of measured and predicted phases of these elements, in the same method. Most of those were relaxed by a learned potential and then loosely by DFT, which in a few left the potential's cell as it was.", "Without spin–orbit coupling, which lowers free atoms of Tl, Pb, Bi and Po, the cohesive energy is too high.", "A label such as C1 counts that element's sites, in the structure's order.", "The formation energy is relative to fcc Pb, hcp Mg, graphite and O₂ molecules.", "Our list of phases has no other structure of this formula, so none was compared.", "The gap in r²SCAN is typically 20 to 30% too narrow, by our tests.", "With spin–orbit coupling a gap in r²SCAN is usually too narrow, so it needn't be nearer the real one than the gap without."], "structure": {"cell": {"a": 9.604, "c": 7.93}, "sites": [["Pb", "3a", 0, 0, 0], ["Mg", "9d", 0.5473, 0, 0], ["C", "3b", 0, 0, 0.5], ["C", "9e", 0.4522, 0, 0.5], ["O", "9e", 0.5872, 0, 0.5], ["O", "9e", 0.8657, 0, 0.5], ["O", "18f", 0.0119, 0.2138, 0.1926]], "relaxed_in": "r²SCAN", "before_relaxation": {"source": "a calculated one from the Alexandria database", "space_group": "R32", "cell": {"a": 9.707, "c": 8.067}, "sites": [["Pb", "3a", 0, 0, 0], ["Mg", "9d", 0.5459, 0, 0], ["C", "3b", 0, 0, 0.5], ["C", "9e", 0.4536, 0, 0.5], ["O", "9e", 0.5884, 0, 0.5], ["O", "9e", 0.8658, 0, 0.5], ["O", "18f", 0.0106, 0.2125, 0.1923]]}}, "values": {"formation_energy_eV_per_atom": -2.02, "energy_above_hull_meV_per_atom": 13, "cohesive_energy_eV_per_atom": 5.64, "band_gap_eV": 5.06, "gap_is_direct": true, "least_direct_gap_eV": 5.06, "density_g_per_cm3": 4.09, "volume_Å3_per_atom": 10.56, "magnetic_order": "none", "formation_energy_with_spin_orbit_eV_per_atom": -2.002, "band_gap_with_spin_orbit_eV": 4.23, "least_direct_gap_with_spin_orbit_eV": 4.24, "dimensions_of_bonding": 3, "is_polar": false, "nearest_neighbours_Å": {"C–O": 1.28, "Mg–O": 2.02, "Pb–O": 2.52}, "neighbours": {"Pb": "6 O at 2.52 Å [PbO₆ trigonal prism]", "Mg": "6 O (2 at 2.02 and 4 at 2.13 Å) [MgO₆ octahedron, angles 78 to 96°]", "C1 and C2": "3 O at 1.28 to 1.30 Å", "O1 and O2": "1 C at 1.29 to 1.30 Å and 2 Mg at 2.13 Å", "O3": "1 C at 1.28 Å, 1 Mg at 2.02 Å and 1 Pb at 2.52 Å"}, "shortest_distances_of_other_pairs_Å": {"Mg–Mg": 3.31, "Pb–Mg": 3.86}, "lowest_mixture_of_other_formulas": [{"formula": "MgCO3", "space_group": "R-3c", "share_of_atoms": 0.5, "formation_energy_eV_per_atom": -2.211, "structure_is_from": "the Materials Project"}, {"formula": "PbMg(CO3)2", "space_group": "R-3", "share_of_atoms": 0.5, "formation_energy_eV_per_atom": -1.854, "structure_is_from": "our own calculations"}], "energy_above_that_mixture_meV_per_atom": 13}, "notes_on_the_results": {"notes": ["Through its 6 O, Pb shares corners with 6 Mg and 6 C. Through its 6 O, Mg shares edges with 2 Mg, and corners with 2 Pb and 6 C. Through its 3 O, C1 shares corners with 6 Mg. Through its 3 O, C2 shares corners with 2 Pb and 4 Mg.", "No moments survive from a start with parallel spins.", "The band gap is direct, at a point near k = (0, 1, 0.18). Here k is in the reciprocal axes of the conventional cell."]}, "run_times": {"relaxation_and_ground_state": ["The learned potential PET-MAD, first guess at the structure, which DFT may not use (20 atoms): 18 s on 4 vCPUs (AMD EPYC).", "Our DFT code, r²SCAN single point, 3 runs (20 atoms): from 13 s (28 k-points) to 30 s (54 k-points, spin-polarised) on 4 vCPUs (Intel Xeon), summing to 70 s.", "Our DFT code, r²SCAN relaxation (20 atoms, 54 k-points, 5 steps): 20 s on 4 vCPUs (Intel Xeon).", "Our DFT code, r²SCAN single point with band energies (20 atoms, 54 k-points, bands at 58 k-points): 14 s on 16 vCPUs (Intel Xeon).", "Our DFT code, r²SCAN single point with band energies (20 atoms, 54 k-points, bands at 15 k-points): 19 s on 4 vCPUs (Intel Xeon).", "Our DFT code, r²SCAN+SOC single point with band energies, 2 runs (20 atoms, 28 k-points): 9 s (with a search for the band edges over many further k-points) and 17 s (bands at 10 k-points) on 16 vCPUs.", "Together these used 19 vCPU-minutes."]}}